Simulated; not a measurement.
{"formula": "AuRhTeO6", "space_group": "P-31c", "property": "orbital make-up of the electronic states", "method": {"name": "r²SCAN, with Löwdin's projections of the states", "program": "our DFT code", "known_error": "In our tests on 61 crystals, our DFT code and VASP agreed within 0.05 eV on a centre and 1 point on a share nine times in ten, but another choice of orbitals often changes a share by 10 to 60% of itself, and typically moves a centre by 0.1 eV, or by 0.3 for an early metal's d and 0.7 for a metal's p."}, "notes": ["Our DFT code projects the states on free atoms' orbitals, made orthogonal by Löwdin's method, and our own script averages over energy, so counts and shares are approximate.", "A shell's centre is the mean energy of the middle 80% of its filled states, over all its element's atoms, and its marks are the means around their 10% and 90% points. Its count includes its share of the bonds, so a formally empty shell has one too.", "What a shell has below the lowest energy that is counted, as in the 2s bands of N, O and F, is left out, so its count can be short.", "Energies are from the valence-band top, and states are counted down to −12 eV, or −17 for Te 5s. A shell may have gaps between its marks, so its centre is a mean and needn't be a level. Weight in a distant band can pull a mark far out, and the centre too.", "The shares of the highest filled and the lowest empty state are means over any states that are degenerate with them. Those within 0.3 eV can differ, since a flatter band nearby can outweigh that state.", "The rest of the states lies in shells that aren't named, such as most elements' outer s, or in no orbital, as between the atoms. Most metals' empty p shells aren't projected on, so their neighbours' counts and shares take in part of that weight.", "These states are calculated without spin–orbit coupling, which would split Au 5d and Te 5p.", "The remaining notes are on the crystal's structure and ground state.", "r²SCAN can choose the wrong magnetic order, or give one to a crystal that really has none."], "caution": "The crystal's structure or ground state is in some doubt; see the notes after the results.", "structure": {"cell": {"a": 5.184, "c": 9.21}, "sites": [["Au", "2b", 0, 0, 0], ["Rh", "2c", "1/3", "2/3", 0.25], ["Te", "2d", "2/3", "1/3", 0.25], ["O", "12i", 0.006, 0.3668, 0.633]], "relaxed_in": "r²SCAN", "starting_structure": "a calculated one from the Alexandria database"}, "values": {"filled_shells": {"Au 5d": {"electrons_per_atom": 9.0, "centre_eV": -3.62, "lower_mark_eV": -6.2, "upper_mark_eV": -1.2}, "Rh 4d": {"electrons_per_atom": 7.1, "centre_eV": -2.85, "lower_mark_eV": -6.8, "upper_mark_eV": -0.3}, "Te 5s": {"electrons_per_atom": 0.8, "centre_eV": -10.45, "lower_mark_eV": -11.1, "upper_mark_eV": -3.6}, "Te 5p": {"electrons_per_atom": 1.3, "centre_eV": -6.77, "lower_mark_eV": -7.7, "upper_mark_eV": -3.1}, "O 2p": {"electrons_per_atom": 4.9, "centre_eV": -4.21, "lower_mark_eV": -7.3, "upper_mark_eV": -1.3}}, "shares_within_0.3_eV_of_the_valence_band_top_percent": {"Rh 4d": 43, "O 2p": 41, "Au 5d": 11, "Te 5p": 1, "the rest": 3}, "shares_within_0.3_eV_of_the_conduction_band_bottom_percent": {"O 2p": 40, "Au 5d": 37, "Rh 4d": 15, "Te 5p": 2, "Te 5s": 1, "the rest": 6}, "shares_of_the_highest_filled_state_percent": {"O 2p": 44, "Rh 4d": 44, "Au 5d": 8, "Te 5p": 1, "the rest": 3}, "shares_of_the_lowest_empty_state_percent": {"O 2p": 42, "Au 5d": 39, "Rh 4d": 11, "Te 5s": 2, "Te 5p": 1, "the rest": 6}}, "ground_state": {"method": "r²SCAN", "program": "our DFT code", "energy_above_hull_meV_per_atom": 105, "magnetic_order": "antiferromagnetic", "kind_of_order_is_decided_in_this_method": false}, "notes_on_the_results": {"notes": ["The remaining notes are on the crystal's structure and ground state.", "The magnetic order is undecided, since the states that were compared may fill their orbitals differently.", "Without a U, the gap in r²SCAN of a compound with moments on an open d shell can be several times too narrow."]}, "run_times": {"this_property": ["Our DFT code, r²SCAN single point with density of states (18 atoms, 196 k-points, 1,014-point k-mesh for the density of states, spin-polarised): 59 s on 16 vCPUs (AMD EPYC)."]}}